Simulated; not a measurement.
{"formula": "RbAgHfTe3", "space_group": "P2_1/m", "property": "large polarons", "method": {"name": "r²SCAN+rVV10, by Fröhlich's model and Feynman's solution of it, from the band masses, the Born charges and the vibrations at Γ, with the response to a field in r²SCAN", "program": "dft", "known_error": "In our tests on six simple semiconductors and halides, the electrons' coupling lay within 20% of the value that follows from measurements in five (listed by Devreese, arXiv:cond-mat/0004497) and was half of it in CuCl (whose measured phonon we took from memory), and holes, edges of d or f bands and compounds of Pb, Bi or Po weren't tested."}, "notes": ["Spin–orbit coupling is left out. Where an edge is made of the levels of Hf or Te, other than s levels, it can change that carrier's mass severalfold, and the other values change with the mass.", "Masses are in electron masses, at the polar phonons' energy from each band edge, and α is the Fröhlich coupling. The model leaves out short-range forces, which can trap a carrier whatever its α.", "Here k is in the reciprocal vectors of the cell that is given.", "The remaining notes are on the crystal's structure and ground state.", "r²SCAN+rVV10 puts Cu's and Ag's filled d levels too high, so such a compound's gap is typically 0.6 to 1.1 eV too narrow, and can close.", "With spin–orbit coupling a gap in r²SCAN+rVV10 is usually too narrow, so it needn't be nearer the real one than the gap without."], "caution": "Some of these results are doubtful; see the notes after them.", "structure": {"cell": {"a": 8.935, "b": 4.213, "c": 10.881, "beta": 111.42}, "sites": [["Rb", "2e", 0.2425, 0.25, 0.2095], ["Ag", "2e", 0.4283, 0.25, 0.9002], ["Hf", "2e", 0.8052, 0.25, 0.3348], ["Te", "2e", 0.4047, 0.25, 0.6381], ["Te", "2e", 0.7666, 0.25, 0.0657], ["Te", "2e", 0.9522, 0.25, 0.6263]], "relaxed_in": "r²SCAN+rVV10", "starting_structure": "a measured one from the Crystallography Open Database"}, "values": {"electron_frohlich_coupling": 1.33, "electron_polaron_binding_meV": 23, "electron_polaron_mass_m_e": 0.78, "hole_frohlich_coupling": 1.14, "hole_polaron_binding_meV": 19, "hole_polaron_mass_m_e": 0.51, "mean_longitudinal_polar_phonon_meV": 17}, "ground_state": {"method": "r²SCAN+rVV10", "program": "dft", "energy_above_hull_meV_per_atom": 0, "magnetic_order": "none"}, "notes_on_the_results": {"notes": ["ε∞ is 8.47 and ε₀ is 16.4, and 1/ε∞ − 1/ε₀, as a mean over directions, is 0.0541. The longitudinal polar modes that screen most lie between 13 and 22 meV.", "Electrons, at the zone-boundary point k = (0, 0, 0.5): the conductivity mass is 0.54, and α uses ⟨√m⟩² = 0.77. Summed over the polar modes, α is 1.33, and with a mean phonon of 17 meV the length √(ħ/2mω) is 17.2 Å. The polaron is bound by 22.5 meV, and its mass is 0.78. With the band's anisotropy, the coupling is taken to add to the polaron's mass as α = 1.91 would in a round band. By direction and band, the masses run from about 0.24 to 6.1 or more, so one mass stands for them only roughly. At Γ the conduction bands are within 0.03 eV of this edge, which a parabola with that conductivity mass wouldn't be, so the electrons' values are rough.", "Holes, at Γ: the conductivity mass is 0.37, and α uses ⟨√m⟩² = 0.53. Summed over the polar modes, α is 1.14, and with a mean phonon of 16 meV the length √(ħ/2mω) is 20.9 Å. The polaron is bound by 18.9 meV, and its mass is 0.51. With the band's anisotropy, the coupling is taken to add to the polaron's mass as α = 1.67 would in a round band. By direction and band, the masses run from about 0.15 to 2.9 or more, so one mass stands for them only roughly.", "With so narrow a calculated gap, ε∞ and a light band's mass can be far off, and the polarons' values with them."]}, "run_times": {"this_property": ["r²SCAN+rVV10 finite-difference Γ-point phonons with their ground state (12 atoms, 120 k-points): 5.3 min on 16 vCPUs (AMD EPYC).", "r²SCAN DFPT permittivity and Born charges with their ground state (12 atoms, 120 k-points, further k-points of its own for the field's response): 3.0 min on 16 vCPUs (AMD EPYC).", "r²SCAN+rVV10 single point with band energies, 2 runs (12 atoms, 60 k-points, bands at 105 k-points): 34 to 39 s each on 16 vCPUs (Intel Xeon).", "Together these used 2.5 vCPU-hours."]}}